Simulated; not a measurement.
{"formula": "Na3Ca3OsO8", "space_group": "R-3m", "property": "Mössbauer parameters", "of": {"nucleus": "189Os"}, "method": {"name": "r²SCAN", "program": "dft", "known_error": "These runs use the DFT code's usual PAW data, as the ground state did."}, "notes": ["The parameters are for atoms at rest. Velocities are for the γ ray of 36.2 keV. The coupling is eQVzz, for the ground level's tabulated quadrupole moment Q of +860 mb (Stone, IAEA, INDC(NDS)-0833, 2021).", "The hyperfine field rests on the calculated magnetic order, leaves out its orbital and dipolar parts, which can be as large, and isn't given as a value. It has hardly been tested at this nucleus, and may be several times off.", "The isomer shift is against a source of ¹⁸⁹Ir, from the density at the nucleus by a straight line that is fitted to the measured shifts of 5 sites. So few sites, none of them in an alloy, make the known error itself unsure, and three of them are complex ions, which we calculated in salts of our own choice. We haven't compared this nucleus's calculated couplings with measured ones.", "Spin–orbit coupling is left out, which can move the gradients at and beside Os. In our tests it moved some heavy elements' by next to nothing, and Bi's in Bi₂Se₃ by over half.", "The gradients are those of the magnetic state, whose order, uneven filling of the orbitals or slight distortion can give a site a gradient or an asymmetry that the structure's symmetry forbids.", "The gradient at Os depends on how its open d shell is filled, which spin–orbit coupling, left out here, can change. In our tests on four salts of Fe with nearly degenerate d orbitals, the splittings were mostly 1.6 to 3 times too large.", "The remaining notes are on the crystal's structure and ground state.", "The magnetic orders were compared without spin–orbit coupling, which is strong on Os, and can change which is lowest.", "r²SCAN can choose the wrong magnetic order, or give one to a crystal that really has none."], "caution": "The crystal's structure or ground state is in some doubt; see the notes after the results.", "structure": {"cell": {"a": 6.677, "c": 16.344}, "sites": [["Na", "9d", 0.5, 0, 0.5], ["Ca", "9e", 0.5, 0, 0], ["Os", "3a", 0, 0, 0], ["O", "6c", 0, 0, 0.26], ["O", "18h", 0.1358, 0.8642, 0.0653]], "relaxed_in": "r²SCAN", "starting_structure": "a calculated one from the Alexandria database"}, "values": {"sites": {"Os": {"isomer_shift_mm_per_s": -1.72, "quadrupole_coupling_mm_per_s": -19.42, "Vzz_1e21_V_per_m2": -27.3, "asymmetry": 0, "Vzz_axis": "along c", "contact_hyperfine_field_T": null}}}, "ground_state": {"method": "r²SCAN", "program": "dft", "energy_above_hull_meV_per_atom": 49, "magnetic_order": "ferromagnetic", "kind_of_order_is_decided_in_this_method": false}, "notes_on_the_results": {"notes": ["At Os the calculation gives a contact hyperfine field of −36.1 T, counted as positive along the crystal's net spin moment.", "The remaining notes are on the crystal's structure and ground state.", "The magnetic order is undecided, since the lowest states are too close to rank with confidence.", "Without a U, the gap in r²SCAN of a compound with moments on an open d shell can be several times too narrow."]}, "run_times": {"this_property": ["r²SCAN single point with electric field gradients (15 atoms, 1,024 k-points, spin-polarised): 2.6 min on 4 vCPUs (Intel Xeon).", "r²SCAN single point with electric field gradients on a coarser k-mesh as a check (15 atoms, 432 k-points, spin-polarised): 54 s on 4 vCPUs (Intel Xeon).", "Together these used 14 vCPU-minutes."]}}